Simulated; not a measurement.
{"formula": "SnB2O3F2", "space_group": "P31m", "property": "point defect", "of": {"defect": "N on O's site"}, "method": {"name": "HSE06 supercell at one k-point, with the atoms held where r²SCAN+rVV10 left them after a search in PBEsol, and corrected for its size", "program": "VASP 6.6.1, with our DFT code for the band gap and the permittivities, and pydefect 0.10.1 for the correction"}, "notes": ["Charges from +1 to −1 were calculated, in a supercell of 96 atoms whose images lie 10.1 Å apart. There, at one mean-value k-point, away from Γ, VASP relaxed nine defect structures with PBEsol, and then, with r²SCAN+rVV10, the best at each charge that the defect held. A relaxation stops, often at its first step in the second functional, once it is predicted to gain under 4 meV more in the first or 8 meV in the second, and that gain is counted. One that runs out of steps may have up to 50 meV left. The size correction (after Kumagai and Oba) uses a static permittivity of 8.9 to 12.7 by axis.", "Only the nearest neighbours are listed, so longer bonds may be left out.", "The remaining notes are on the crystal's structure and ground state.", "The gap in r²SCAN+rVV10 is typically 20 to 30% too narrow, by our tests."], "caution": "Some of these results are doubtful; see the notes after them.", "values": {"host_band_gap_eV": 5.8, "stable_charges": null, "transition_levels": [{"charges": "+1/0", "above_valence_band_eV": null, "below_conduction_band_eV": null}, {"charges": "0/-1", "above_valence_band_eV": 1.47, "below_conduction_band_eV": 4.33}]}, "structure": {"cell": {"a": 4.497, "c": 4.67}, "sites": [["Sn", "1a", 0, 0, 0], ["B", "2b", "1/3", "2/3", 0.4104], ["O", "3c", 0.3924, 0, 0.3059], ["F", "2b", "1/3", "2/3", 0.7148]], "relaxed_in": "r²SCAN+rVV10", "starting_structure": "a calculated one from the Open Quantum Materials Database"}, "ground_state": {"method": "r²SCAN+rVV10", "program": "our DFT code", "energy_above_hull_meV_per_atom": 0, "magnetic_order": "none"}, "notes_on_the_results": {"notes": ["VASP then ran HSE06 on three of the defect's structures and on the perfect cell, with the atoms held. Those are the states that were stable in r²SCAN or might become so, and the hybrid hasn't tested any other charge. The valence-band top is the perfect cell's highest level, moved by r²SCAN's step from its k-point to the true top, and the gap of 5.8 eV is HSE06's by our DFT code. These values leave out spin–orbit coupling, which narrows the ground state's gap by 0.05 eV.", "The study in r²SCAN has these doubts. At a charge of +1, but for the move of the valence-band top to HSE06's, holes are bound hardly more deeply than in the perfect crystal, if at all, and may lie on the host. So that charge isn't counted. Whether a charge more positive than 0 is stable isn't known, since that turns on an energy that this method can't give. The hybrid ran only on its structures, so a level beside a charge of +1 isn't settled here either.", "As the Fermi level rises through the gap, the defect's charge seems to go from +1 to 0, then −1. (+1/0) isn't settled, and came out 0.07 eV above the valence-band top and 5.73 eV below the conduction-band bottom. (0/−1) lies 1.47 eV above the valence-band top and 4.33 eV below the conduction-band bottom.", "Counting from the valence-band top, the study from r²SCAN+rVV10's energies, in the same gap, has (+1/0) at 0.28 eV; (0/−1) at 1.51 eV. Not all of that study's levels are settled.", "At a charge of −1, it has 2 B at 1.48 Å and 1 Sn at 2.13 Å, where O had 2 B at 1.47 Å and 1 Sn at 2.27 Å. At a charge of 0, with one unpaired electron and 76% of the atoms' spin on one Sn and one N, it has 2 B at 1.50 Å and 1 Sn at 2.01 Å, where O had 2 B at 1.47 Å and 1 Sn at 2.27 Å. At a charge of +1, it has 2 B at 1.52 Å and 1 Sn at 2.01 Å, where O had 2 B at 1.47 Å and 1 Sn at 2.27 Å.", "At a charge of +1, HSE06 leaves a force of 0.8 eV/Å, net of any in the perfect cell, on an atom, so that state might gain up to some tenths of an eV by relaxing.", "HSE06 often makes so wide a gap too narrow, by a few tenths of an eV or, in the widest, by over 2 eV, so levels may lie further from one edge or both than is given, and one just inside the true gap may be missed."], "on_the_method": {"known_error": "Only two deep acceptors' levels were checked, which were 0.06 and 0.13 eV deeper than measured."}}, "run_times": {"this_property": ["Our DFT code, r²SCAN single point (8 atoms, 5×5×5 k-mesh): 3 s on 4 vCPUs (Intel Xeon 6975P-C).", "Our DFT code, r²SCAN single point (8 atoms, 648 k-points): 11 s on 4 vCPUs (Intel Xeon).", "Our DFT code, r²SCAN single point with band energies, 3 runs (8 atoms): from 6 s (5×5×5 k-mesh, bands at 24 k-points) to 11 s (5×5×5 k-mesh, bands at 108 k-points) on 4 vCPUs (Intel Xeon), summing to 24 s.", "Our DFT code, HSE06 single point with band energies (8 atoms, 81 k-points, bands at 3 k-points): 16 s on 16 vCPUs (Intel Xeon).", "Our DFT code, r²SCAN DFPT Γ-point phonons, permittivity and Born charges with their ground state (8 atoms, 5×5×5 k-mesh, further k-points of its own for the field's response): 33 s on 4 vCPUs (Intel Xeon).", "pydefect, finite-size charge corrections, 10 runs: 2 to 3 s each on 4 vCPUs (AMD EPYC), summing to 24 s.", "Its runs, timed or not, include those on the perfect crystal, and the semilocal search for the defect's structures."]}}